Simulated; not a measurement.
{"formula": "BaRh2Al3", "space_group": "Cmcm", "property": "electric field gradients and quadrupole couplings", "method": {"name": "r²SCAN", "program": "dft", "known_error": "In our tests on 74 crystals, 83 quadrupole couplings of various elements lay typically 10% from the measured ones, and within 25% four times in five, though small ones can be far off."}, "notes": ["The gradients are for atoms at rest. Vzz is the tensor's principal value of largest size. A coupling is the size of eQVzz/h, for the isotope's tabulated quadrupole moment Q (Stone, IAEA, INDC(NDS)-0833, 2021). A site's number counts its element's sites in the structure's order."], "caution": "Some of these results are doubtful; see the notes after them.", "structure": {"cell": {"a": 10.908, "b": 7.659, "c": 5.644}, "sites": [["Ba", "4c", 0, 0.1405, 0.25], ["Rh", "8e", 0.3125, 0, 0], ["Al", "4c", 0, 0.5727, 0.25], ["Al", "8g", 0.2085, 0.7753, 0.25]], "relaxed_in": "r²SCAN", "starting_structure": "a calculated one from the Alexandria database"}, "values": {"sites": {"Ba": {"Vzz_1e21_V_per_m2": -13.7, "asymmetry": 0.83, "isotope": "137Ba", "quadrupole_coupling_size_MHz": 78.4, "highest_NQR_line_MHz": 43.5}, "Rh": {"Vzz_1e21_V_per_m2": -11.7, "asymmetry": 0.22}, "Al1": {"Vzz_1e21_V_per_m2": -3.16, "asymmetry": 0.6, "Vzz_axis": "along a", "isotope": "27Al", "quadrupole_coupling_size_MHz": 11.2, "highest_NQR_line_MHz": 3.17}, "Al2": {"Vzz_1e21_V_per_m2": 3.45, "asymmetry": 0.95, "Vzz_axis": "at 82° to its shortest bond (to Rh)", "isotope": "27Al", "quadrupole_coupling_size_MHz": 12.2, "highest_NQR_line_MHz": 3.26}}}, "ground_state": {"method": "r²SCAN", "program": "dft", "energy_above_hull_meV_per_atom": 67, "magnetic_order": "none"}, "notes_on_the_results": {"notes": ["By Löwdin's projections, Al1's p orbital along the axis of Vzz holds 0.79 electrons, and the two across it 0.68 each on average; Al2's p orbital along the axis of Vzz holds 0.61 electrons, and the two across it 0.73 each on average. These counts move charge from anions to cations, so they compare only between sites with like neighbours, and to about 0.03 electron. In our tests an imbalance of under 0.2 electron followed the gradient poorly.", "At Ba and Rh, a coarser mesh of k-points may change the gradient by up to a quarter, or by 0.04 × 10²¹ V/m² where it is small.", "Where the asymmetry is near 1, Vzz's sign and axis say little."]}, "run_times": {"this_property": ["r²SCAN single point with electric field gradients, 2 runs (12 atoms): 8 s (420 k-points) and 13 s (768 k-points) on 16 vCPUs (AMD EPYC).", "r²SCAN single point (12 atoms, 420 k-points): 13 s on 16 vCPUs (AMD EPYC).", "Together these used 9.1 vCPU-minutes."]}}